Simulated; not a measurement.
{"formula": "Cu2Mn3O8", "space_group": "C2/m", "property": "magnetic ordering temperature, exchange couplings and magnons", "method": {"name": "r²SCAN linear response, with a classical Monte Carlo", "program": "The DFT code and UppASD 6.0.2"}, "notes": ["These values belong to the calculated collinear order, which may well not be the real one, and another order would have others.", "The spins are turned slightly, with all the electrons free to relax, and the energy is mapped on E = −Σ J e·e over pairs of unit vectors, so a positive J favours parallel spins.", "The response leaves out the U with which the crystal was relaxed.", "The model leaves out anisotropy, which can hold a collinear order against a small gain.", "The Curie–Weiss temperature is much rougher than an ordering temperature, and can have the wrong sign where couplings compete.", "A coupling's neighbours are the number of such pairs that an atom of its first site has, on average.", "An element's sites are numbered as they come in the structure.", "The remaining notes are on the crystal's structure and ground state.", "r²SCAN binds monovalent Cu in oxides too weakly against divalent Cu and the metal, by about 0.1 eV for each Cu atom in our test against measurement. So it makes Cu₂O unstable against CuO and Cu, though the real one is stable.", "r²SCAN+U can choose the wrong magnetic order, or give one to a crystal that really has none."], "caution": "Some of these results are doubtful; see the notes after them.", "values": {"neel_temperature_K": null, "mean_field_temperature_K": null, "curie_weiss_temperature_K": -113, "model_keeps_the_order": false, "magnon_bandwidth_meV": null, "mean_spins_with_what_they_induce_μB": {"Cu": 0.92, "Mn1": 2.95, "Mn2": 2.98}, "chief_couplings": [{"pair": "Mn2–Mn2", "distance_Å": 2.73, "neighbours": 1, "spins": "parallel", "J_meV": -28.6}, {"pair": "Mn2–Mn2", "distance_Å": 2.91, "neighbours": 1, "spins": "parallel", "J_meV": 1.3}, {"pair": "Mn2–Mn2", "distance_Å": 5.64, "neighbours": 4, "spins": "parallel", "J_meV": -1.3}, {"pair": "Cu–Mn1", "distance_Å": 2.79, "neighbours": 1, "spins": "parallel", "J_meV": 4.9}, {"pair": "Cu–Mn1", "distance_Å": 3.49, "neighbours": 2, "spins": "opposed", "J_meV": -7.1}, {"pair": "Mn1–Mn2", "distance_Å": 2.86, "neighbours": 4, "spins": "parallel", "J_meV": 2.9}, {"pair": "Cu–Cu", "distance_Å": 2.99, "neighbours": 2, "spins": "opposed", "J_meV": -10.9}, {"pair": "Cu–Mn2", "distance_Å": 3.44, "neighbours": 4, "spins": "half opposed", "J_meV": -7.4}]}, "structure": {"cell": {"a": 9.599, "b": 5.636, "c": 4.934, "beta": 100.83}, "sites": [["Cu", "4i", 0.2825, 0, 0.9331], ["Mn", "2a", 0, 0, 0], ["Mn", "4h", 0, 0.258, 0.5], ["O", "4i", 0.1006, 0, 0.362], ["O", "4i", 0.3973, 0, 0.6155], ["O", "8j", 0.1193, 0.2283, 0.8639]], "relaxed_in": "r²SCAN+U (U = 1.7 eV on Mn)", "starting_structure": "a measured one from the Crystallography Open Database"}, "ground_state": {"method": "r²SCAN+U", "program": "dft", "energy_above_hull_meV_per_atom": 12, "magnetic_order": "antiferromagnetic", "kind_of_order_is_decided_in_this_method": false}, "notes_on_the_results": {"notes": ["In this calculation it is an insulator. The moment on O2 (0.17 μB) counts as induced, and not as a spin. Induced moments are by Hirshfeld's partitioning.", "All of one atom's couplings add up to: Cu +42.4, Mn1 +55.1, Mn2 −23.0 meV. In such a sum each counts as positive where it favours this order. The model fades them out between 7 and 14 Å, and each sum is of the faded ones, though the chief couplings are given whole. In the model, parallel spins lie 34 meV per spin above this order, with the structure held.", "Cooled in UppASD, the model ends in a spiral or canted state, 10 meV per spin below this order. That gain is 52.5% of the cooled state's energy. In that state the Mn2–Mn2 pairs at 2.73 Å that are parallel in this order have a mean cosine of −0.95, and the Cu–Mn2 pairs at 3.44 Å that are parallel in this order have a mean cosine of −0.18.", "In a classical Monte Carlo (UppASD) the cooled state orders at 83 K, against 157 K in mean field. Since that state isn't the collinear order that was calculated, neither of its temperatures is given as a value. Couplings from small turns may not hold so far from the calculated order, so they suggest only that turning some spins would lower it.", "The response is on a k-mesh of 112 points, with a smearing of 0.05 eV.", "With the same couplings, quantum spins that all had one S would have mean-field and Curie–Weiss temperatures (S + 1)/S times as large as these classical ones. But the model's moments differ in size, and if the real spins do too, no such factor holds.", "For Cr, Mn, Fe and Ni, r²SCAN's couplings are usually too strong (judging by Alaei et al., arXiv:2504.15764). Classical spins order too low, which partly hides that in the temperature.", "On Cu, r²SCAN's magnons are probably too high, as Sr₂CuO₂Cl₂'s are by nearly half.", "The remaining notes are on the crystal's structure and ground state.", "The magnetic order is undecided, since the states that were compared may fill their orbitals differently.", "The crystal has moments on Cu, which has no U, and in our tests on such compounds the gap in r²SCAN+U was typically a third of HSE06's."]}, "run_times": {"this_property": ["r²SCAN single point (26 atoms, 60 k-points, spin-polarised, light settings): 12 s on 16 vCPUs (AMD EPYC).", "r²SCAN single point with exchange couplings (26 atoms, 112 k-points, spin-polarised): 10 min on 16 vCPUs (Intel Xeon).", "UppASD, classical Heisenberg Monte Carlo temperature scan with the model's ground state (10 spins and 2,174 couplings per cell, supercells of some thousands of spins): 5.5 min on 2 vCPUs (AMD EPYC).", "Together these used 2.9 vCPU-hours."]}}